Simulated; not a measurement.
{"formula": "AuIn2", "space_group": "Fm-3m", "property": "sound speeds, the Debye temperature, and rough estimates of the thermal conductivity", "method": {"name": "Christoffel's equation for sound, starting from the crystal as relaxed in PBE+D3", "program": "dft", "run_in": "PBE+D3", "by_quantity": ["Debye temperature, longitudinal speed of sound, transverse speed of sound: PBE+D3, from the elastic constants"], "in_general": "The elastic constants, from strained cells in the ground state's own method, give the speeds and the Debye temperature. Cahill's model gives the conductivity of a glass, and Slack's formula a rough one for the crystal, with no scattering calculated and the anharmonicity guessed from Poisson's ratio. In our test on 51 measured crystals, with r²SCAN's elastic constants, Slack's was typically off by a factor of 2.6, either way. The ground state's own program gives the stresses. Our own scripts fit the elastic constants to them, and apply the published formulas."}, "values": {"longitudinal_sound_speed_of_a_polycrystal_in_km/s": 2.99, "shear_sound_speed_of_a_polycrystal_in_km/s": 1.41, "Debye_mean_of_the_sound_speeds_in_km/s": 1.59, "highest_sound_speed_in_any_direction_in_km/s": 3.03, "lowest_sound_speed_in_any_direction_in_km/s": 1.33, "acoustic_impedance_of_a_polycrystal_in_MRayl": 29.7, "Debye_temperature_from_the_elastic_constants_in_K": 164, "least_lattice_thermal_conductivity_at_300_K_by_Cahill's_model_in_W/(m_K)": 0.38, "lattice_thermal_conductivity_at_300_K_by_Slack's_formula_in_W/(m_K)": null}, "structure": {"cell": {"a": 6.585}, "sites": [["Au", "4a", 0, 0, 0], ["In", "8c", 0.25, 0.25, 0.25]], "relaxed_in": "PBE+D3", "starting_structure": "a measured one from the Crystallography Open Database"}, "notes_on_the_results": {"notes": ["Sound, from the elastic constants by the DFT code's PBE+D3: in a polycrystal 2.99 km/s lengthwise and 1.41 in shear, from a bulk modulus of 62.5 GPa, a shear modulus of 19.8 GPa and a density of 9.92 g/cm³. Its acoustic impedance is 29.7 MRayl.", "The three waves' speeds in km/s are 2.94, 1.47 and 1.47 along a. Over all directions they range from 1.33 to 3.03.", "Debye temperature: 164 K, from a mean speed of 1.59 km/s, which is over the single crystal's directions and weights the slowest waves most.", "Cahill's model gives 0.38 W/(m K) at 300 K for the conductivity that its lattice would have as a glass, which is roughly the least that it could have.", "In PBE+D3 it is a metal, whose electrons carry and scatter heat, so Slack's estimate is left out."]}, "run_times": {"this_calculation": ["PBE+D3 relaxation in a fixed cell for the elastic constants, 2 runs (3 atoms, 16×16×16 k-mesh): 8 s (3 steps) and 11 s (4 steps) on 16 vCPUs (AMD EPYC)."]}}